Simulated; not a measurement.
{"material": "amorphous SiO₂/largely crystalline HfO₂ with an oxide layer of 75% Sn and 25% Al", "family": "dipole layers between amorphous silica and largely crystalline hafnia", "design": {"dopant": "Sn", "codopant": "Al", "share": 25}, "added_cations_1e14_per_cm2": {"Al": 1.81, "Sn": 5.44}, "method": "Learned potentials made this structure. NEP89 quenched the two films, and PET-MAD relaxed them, and then, with every mass set to 25 u, melted the middle of the stack at 5000 K, held it at 3200 K for 4.5 ps, cooled it to 1400 K in 9 ps and then to 100 K, and relaxed it. r²SCAN at 500 eV (PAW, Γ point, dipole correction) then relaxed it for up to 12 steps, towards 0.12 eV/Å. Atoms tagged 0 stayed where the potentials put them, and those tagged 2 moved as one body. The undoped stacks' and crystalline oxides' values were calculated beforehand in the DFT code, with the same PAW files. A threshold shift is the vacuum step of a blank, which is the same stack with a layer of HfO₂, less this stack's.", "check_against_measurements": "This method missed its check: for six elements, differences between mean shifts were 0.32 V off, where 0.25 was allowed and predicting no change gives 0.44. That supports a large change's direction, and not its size. The other quantities are unchecked. Measured with Al alone, in other stacks: +40 mV for each 10¹⁴/cm² (Suarez-Segovia et al., IEEE Electron Device Letters), and +0.12 V for 0.56 nm of its oxide (Zheng et al., IEEE Transactions on Electron Devices, 2022). No measured shift was compared for Sn.", "limits": "There is no silicon channel, gate metal or fixed charge, and the layer was put at the interface by hand. The potentials have no explicit long-range electrostatics. PET-MAD's energies favour large dipoles more than r²SCAN's do, so it probably exaggerates differences between layers. The slab's free faces can set its gap. The melt's height is fixed by an assumed volume for each oxide, which the added thickness mostly repeats.", "note": "This is one small glass. Its step scatters from glass to glass by 0.6 to 1.2 V, depending on the layer, so only the mean of many is a prediction. A state's shares are as the DFT code divides it among the atoms, and another division would give other shares.", "zero_of_the_shifts": "The blank only adds HfO₂ to HfO₂, which should shift nothing, yet its vacuum step lies 0.26 ± 0.05 V from that of the stack with no layer, for an unknown cause. So the zero of these shifts is unsure by about that much, and those from the blank were mostly more negative than the measured ones.", "threshold_shift_of_all_cells_V": {"mean": 0.015, "standard_error": 0.067, "cells": 117, "mean_from_the_stack_with_no_layer": 0.282}, "r2SCAN": {"vacuum_step_hafnia_less_silica_eV": -0.809, "slab_gap_eV": 2.754, "highest_filled_state_shares": {"Si": 0.0, "O": 0.96, "Hf": 0.04, "Sn": 0.0, "Al": 0.0}, "lowest_empty_state_shares": {"Si": 0.03, "O": 0.61, "Hf": 0.02, "Sn": 0.33, "Al": 0.01}, "threshold_shift_V": -0.457, "largest_force_left_eV_per_angstrom": 0.085, "dopants": {"Al": {"effective_coordination_number": 4.38, "oxygen_bond_angstrom": 1.811, "share_of_its_oxygens_on_Si": 0.44, "share_of_its_oxygens_on_Hf": 0.56}, "Sn": {"effective_coordination_number": 4.9, "oxygen_bond_angstrom": 2.036, "share_of_its_oxygens_on_Si": 0.35, "share_of_its_oxygens_on_Hf": 0.43}}, "Si_O_Si_bridges": 39, "oxygens_on_one_Si": 18, "O_O_bonds": 0}, "structure_from_the_learned_potentials": {"cell_angstrom": [10.5, 10.5, 29.0], "elements": "Si O Si O O O O O O Si O O Si O O O Si O O O Si O O O Si O O O O O Si O Si Si Si Si Si Si O O O O O Si Si O O O Si O O Si O Si Si O O Si O Si O O O O Si O O O O O Si O O O O Hf O O O O Hf O O Hf O Hf Hf O O O O O Hf O Hf O Hf O Hf Hf Hf O Hf O Hf O Hf O Hf O O Hf O O Hf O Hf O O O O O O Hf Hf Hf Hf O O O O Hf O O O O O O O O O Hf O O O Sn O O O O O Sn O O O O Al O O Sn Sn O Al Sn O O Sn", "tags": "11010110011110111000000011111010111100011100100100101001100110111001000112222112122212121111211211121212221122211211221112111221122222221111221211111111111111111111111", "positions_angstrom": [[8.645, 5.589, 11.261], [9.671, 10.434, 11.375], [9.562, 9.841, 6.424], [7.919, 6.691, 10.339], [8.583, 8.67, 5.816], [9.928, 4.878, 10.548], [1.365, 4.109, 12.259], [3.155, 3.699, 7.979], [9.185, 4.072, 5.719], [3.653, 6.764, 10.822], [4.137, 9.83, 9.881], [0.882, 8.747, 16.132], [7.883, 8.157, 9.586], [2.905, 9.26, 7.712], [5.162, 9.942, 12.25], [6.265, 2.918, 10.319], [2.727, 9.199, 9.333], [1.441, 1.63, 7.415], [7.373, 2.01, 5.899], [2.531, 6.176, 7.429], [7.741, 3.559, 6.35], [5.068, 5.57, 7.709], [2.299, 7.861, 5.488], [6.284, 1.317, 8.17], [0.195, 9.96, 15.236], [1.312, 3.123, 9.714], [9.414, 8.67, 9.558], [5.678, 3.118, 13.017], [7.764, 1.751, 12.161], [8.574, 0.166, 7.441], [9.23, 1.141, 19.565], [7.752, 3.458, 8.006], [5.318, 9.191, 10.825], [7.158, 2.374, 9.076], [6.79, 3.04, 11.881], [9.01, 1.373, 11.2], [7.122, 0.737, 6.914], [2.515, 6.272, 5.811], [0.587, 4.054, 7.434], [2.35, 1.247, 12.455], [5.438, 4.08, 19.682], [2.636, 7.719, 9.996], [2.121, 0.061, 5.511], [1.067, 1.28, 5.846], [6.313, 7.967, 16.145], [4.037, 5.784, 5.334], [10.129, 0.573, 5.511], [1.316, 9.85, 9.845], [3.575, 5.255, 8.263], [0.416, 9.106, 6.936], [7.695, 4.418, 11.855], [7.108, 8.424, 6.515], [10.213, 2.401, 11.581], [5.492, 5.781, 6.148], [1.964, 9.177, 6.386], [6.872, 9.232, 10.316], [0.386, 8.107, 11.698], [1.657, 3.068, 8.151], [7.347, 8.009, 8.074], [0.492, 3.707, 10.967], [9.133, 6.272, 12.693], [6.373, 9.893, 6.355], [5.065, 7.575, 10.904], [3.651, 5.444, 9.877], [0.007, 9.245, 10.633], [0.985, 2.749, 5.137], [1.237, 5.369, 5.263], [8.502, 1.696, 9.7], [6.233, 7.219, 5.882], [6.572, 4.59, 5.822], [0.334, 4.105, 5.834], [7.1, 6.82, 17.065], [6.062, 7.564, 14.596], [2.309, 8.184, 22.043], [0.546, 3.251, 23.858], [4.058, 7.071, 22.33], [5.804, 5.664, 21.844], [0.252, 1.499, 20.064], [4.287, 1.236, 14.822], [7.562, 0.444, 23.795], [3.011, 8.742, 16.419], [4.054, 3.255, 23.856], [0.553, 0.442, 23.801], [4.052, 1.82, 22.331], [7.688, 6.948, 20.086], [0.558, 7.068, 22.336], [9.463, 5.785, 19.765], [7.55, 3.254, 23.854], [2.202, 7.473, 17.828], [4.304, 3.052, 16.664], [1.15, 9.553, 19.432], [1.703, 2.129, 17.878], [9.301, 4.403, 23.431], [2.836, 6.678, 15.538], [5.648, 6.012, 19.537], [2.297, 0.407, 21.846], [8.026, 8.398, 18.52], [0.033, 6.531, 14.677], [6.763, 3.022, 18.816], [2.3, 4.403, 23.431], [2.214, 0.674, 19.442], [5.802, 2.935, 22.036], [0.576, 6.697, 16.672], [4.051, 5.694, 23.797], [0.548, 1.817, 22.329], [4.065, 8.503, 23.858], [3.477, 4.93, 16.586], [0.58, 6.923, 20.264], [5.803, 4.404, 23.425], [7.558, 8.503, 23.856], [5.809, 8.187, 22.034], [2.267, 7.983, 19.742], [1.516, 4.975, 17.228], [9.301, 5.663, 21.85], [0.18, 3.409, 17.613], [7.859, 4.822, 18.698], [9.311, 9.656, 23.427], [9.312, 8.185, 22.042], [3.652, 9.558, 19.719], [10.454, 4.164, 19.327], [6.26, 8.813, 19.195], [0.563, 8.5, 23.863], [7.448, 4.888, 14.958], [5.377, 10.498, 19.774], [7.81, 0.746, 16.698], [7.554, 1.819, 22.325], [5.811, 9.653, 23.426], [4.659, 5.777, 17.836], [9.538, 4.907, 16.517], [5.806, 0.411, 21.844], [7.549, 5.696, 23.803], [7.558, 7.07, 22.33], [4.055, 0.444, 23.799], [2.299, 2.931, 22.046], [9.307, 0.41, 21.84], [2.295, 5.659, 21.848], [10.036, 9.193, 13.999], [6.27, 1.06, 18.216], [4.054, 6.958, 20.241], [9.021, 2.044, 18.064], [0.552, 5.692, 23.808], [2.31, 9.653, 23.431], [7.845, 1.834, 20.216], [9.3, 2.938, 22.038], [7.383, 9.189, 16.588], [2.878, 1.667, 16.219], [9.652, 7.1, 18.08], [6.764, 3.574, 16.895], [8.819, 10.164, 18.976], [9.614, 0.291, 16.069], [9.968, 3.077, 14.265], [1.257, 2.535, 13.532], [1.449, 0.527, 14.924], [2.043, 3.222, 15.24], [4.899, 8.386, 16.762], [7.022, 1.596, 15.215], [7.708, 5.097, 16.813], [3.329, 6.439, 12.378], [3.411, 8.861, 14.331], [9.303, 4.901, 14.333], [3.674, 0.107, 13.345], [3.026, 0.031, 17.385], [10.244, 7.652, 13.238], [4.241, 6.836, 14.07], [4.014, 1.53, 20.146], [4.651, 4.965, 14.883], [5.814, 3.188, 15.038]]}, "structure_after_r2SCAN": {"cell_angstrom": [10.5, 10.5, 29.0], "elements": "Si O Si O O O O O O Si O O Si O O O Si O O O Si O O O Si O O O O O Si O Si Si Si Si Si Si O O O O O Si Si O O O Si O O Si O Si Si O O Si O Si O O O O Si O O O O O Si O O O O Hf O O O O Hf O O Hf O Hf Hf O O O O O Hf O Hf O Hf O Hf Hf Hf O Hf O Hf O Hf O Hf O O Hf O O Hf O Hf O O O O O O Hf Hf Hf Hf O O O O Hf O O O O O O O O O Hf O O O Sn O O O O O Sn O O O O Al O O Sn Sn O Al Sn O O Sn", "tags": "11010110011110111000000011111010111100011100100100101001100110111001000112222112122212121111211211121212221122211211221112111221122222221111221211111111111111111111111", "positions_angstrom": [[8.649, 5.639, 11.216], [9.676, 10.502, 11.373], [9.562, 9.841, 6.424], [7.92, 6.753, 10.322], [8.583, 8.67, 5.816], [9.919, 4.927, 10.481], [1.341, 4.189, 12.218], [3.155, 3.699, 7.979], [9.185, 4.072, 5.719], [3.638, 6.812, 10.799], [4.125, 9.878, 9.868], [0.816, 8.895, 16.04], [7.882, 8.21, 9.575], [2.905, 9.26, 7.712], [5.173, 10.028, 12.214], [6.243, 2.94, 10.293], [2.718, 9.244, 9.325], [1.441, 1.63, 7.415], [7.373, 2.01, 5.899], [2.531, 6.176, 7.429], [7.741, 3.559, 6.35], [5.068, 5.57, 7.709], [2.299, 7.861, 5.488], [6.284, 1.317, 8.17], [0.101, 10.095, 15.147], [1.302, 3.137, 9.708], [9.405, 8.745, 9.544], [5.645, 3.228, 12.956], [7.745, 1.82, 12.151], [8.574, 0.166, 7.441], [9.089, 1.316, 19.465], [7.752, 3.458, 8.006], [5.313, 9.245, 10.804], [7.146, 2.384, 9.069], [6.774, 3.106, 11.844], [8.994, 1.43, 11.199], [7.122, 0.737, 6.914], [2.515, 6.272, 5.811], [0.587, 4.054, 7.434], [2.348, 1.36, 12.378], [5.321, 4.253, 19.59], [2.625, 7.765, 9.976], [2.121, 0.061, 5.511], [1.067, 1.28, 5.846], [6.241, 8.117, 16.038], [4.037, 5.784, 5.334], [10.129, 0.573, 5.511], [1.313, 9.911, 9.825], [3.575, 5.255, 8.263], [0.416, 9.106, 6.936], [7.691, 4.469, 11.784], [7.108, 8.424, 6.515], [10.191, 2.469, 11.57], [5.492, 5.781, 6.148], [1.964, 9.177, 6.386], [6.863, 9.281, 10.293], [0.388, 8.184, 11.679], [1.657, 3.068, 8.151], [7.347, 8.009, 8.074], [0.476, 3.766, 10.931], [9.146, 6.327, 12.636], [6.373, 9.893, 6.355], [5.048, 7.632, 10.894], [3.646, 5.483, 9.869], [0.0, 9.318, 10.616], [0.985, 2.749, 5.137], [1.237, 5.369, 5.263], [8.488, 1.712, 9.695], [6.233, 7.219, 5.882], [6.572, 4.59, 5.822], [0.334, 4.105, 5.834], [7.03, 6.976, 16.947], [5.995, 7.717, 14.486], [2.156, 8.368, 21.944], [0.393, 3.435, 23.759], [3.905, 7.254, 22.231], [5.65, 5.848, 21.745], [0.112, 1.678, 19.959], [4.234, 1.371, 14.755], [7.409, 0.628, 23.696], [2.933, 8.896, 16.339], [3.901, 3.439, 23.758], [0.399, 0.626, 23.702], [3.899, 2.003, 22.233], [7.548, 7.116, 19.988], [0.405, 7.252, 22.238], [9.333, 5.957, 19.681], [7.397, 3.437, 23.755], [2.123, 7.628, 17.745], [4.229, 3.205, 16.606], [1.021, 9.724, 19.286], [1.602, 2.262, 17.782], [9.147, 4.587, 23.332], [2.776, 6.82, 15.463], [5.518, 6.188, 19.475], [2.143, 0.591, 21.748], [7.905, 8.563, 18.425], [-0.008, 6.646, 14.636], [6.619, 3.196, 18.702], [2.147, 4.586, 23.333], [2.085, 0.837, 19.354], [5.649, 3.119, 21.938], [0.497, 6.856, 16.627], [3.897, 5.878, 23.699], [0.395, 2.001, 22.23], [3.911, 8.687, 23.759], [3.4, 5.08, 16.52], [0.43, 7.119, 20.167], [5.65, 4.588, 23.327], [7.404, 8.687, 23.757], [5.655, 8.371, 21.936], [2.132, 8.153, 19.658], [1.44, 5.118, 17.153], [9.148, 5.847, 21.752], [0.093, 3.571, 17.599], [7.762, 4.972, 18.605], [9.158, 9.84, 23.328], [9.158, 8.369, 21.944], [3.525, 9.724, 19.652], [10.369, 4.35, 19.293], [6.138, 8.988, 19.088], [0.41, 8.684, 23.765], [7.424, 5.04, 14.859], [5.245, 10.672, 19.677], [7.719, 0.891, 16.614], [7.4, 2.003, 22.226], [5.658, 9.836, 23.328], [4.588, 5.947, 17.741], [9.465, 5.015, 16.461], [5.652, 0.594, 21.745], [7.396, 5.88, 23.704], [7.405, 7.254, 22.232], [3.902, 0.628, 23.701], [2.146, 3.115, 21.947], [9.153, 0.594, 21.741], [2.141, 5.843, 21.749], [9.93, 9.284, 13.94], [6.163, 1.229, 18.106], [3.908, 7.122, 20.141], [8.915, 2.214, 17.97], [0.399, 5.876, 23.709], [2.156, 9.837, 23.333], [7.709, 2.018, 20.112], [9.147, 3.122, 21.939], [7.282, 9.349, 16.489], [2.82, 1.82, 16.145], [9.537, 7.255, 17.98], [6.663, 3.768, 16.79], [8.683, 10.34, 18.872], [9.523, 0.413, 15.995], [9.93, 3.17, 14.216], [1.214, 2.602, 13.478], [1.326, 0.69, 14.818], [2.037, 3.364, 15.127], [4.821, 8.528, 16.643], [6.963, 1.766, 15.134], [7.633, 5.259, 16.727], [3.29, 6.509, 12.348], [3.332, 9.003, 14.241], [9.292, 4.992, 14.3], [3.678, 0.238, 13.264], [2.968, 0.186, 17.294], [10.202, 7.742, 13.199], [4.178, 6.982, 14.019], [3.893, 1.707, 20.032], [4.604, 5.116, 14.816], [5.745, 3.351, 14.967]]}, "run_times": ["melt and quench of 2 cells with the learned potential PET-MAD, 64 runs (167 atoms): 3,048 to 6,376 s each on 4 vCPUs (AMD EPYC, Intel Xeon).", "r²SCAN relaxation, 128 runs (167 atoms): 121 to 1,069 s each on 16 vCPUs (AMD EPYC, Intel Xeon).", "HSE06 single point, 2 runs (167 atoms): 649 to 962 s each on 16 vCPUs (Intel Xeon)."]}